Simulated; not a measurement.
{"film": "amorphous TiSi₂O₆", "guest": "Ge", "method": "Plane-wave PAW DFT in our DFT code, at Γ, in fixed periodic cells with one added atom of the guest. Many starts were proposed by a learned potential, and r²SCAN found every structure here, with a cutoff of 330 eV, coarse grids and a held total spin. Energies are single points at those structures, with a free spin and the program's search for lower electronic states, in r²SCAN, r²SCAN+rVV10 and PBEsol at 570 eV, and in HSE06 and DD-PBE0 at 510 eV. (The cutoffs are smooth, and the program's warnings quote their upper ends, 10% higher.) Another method may prefer another site, spin or path than r²SCAN's. DD-PBE0 is PBE0 with 1/ε∞ of exact exchange, here 0.37. A full shell with a wide gap was tested for a magnetic state only in r²SCAN. There is no spin–orbit coupling, and no thermal or zero-point term. A cell's highest filled and lowest empty Kohn–Sham levels are given where they lie at the guest, shifted for its images, which can put them outside the gap.", "cells": "The film is modelled by 5 periodic cells, with no surface, which were chosen from 8 for a low energy and a wide gap. They were quenched from the melt, with springs to keep hot anions from pairing: 3 by the learned potential NEP89, under 1 GPa, at a median of about 10 K/ps and 2 by the learned potential PET-MAD-S 1.6 at a median of about 300 K/ps. The learned potential PET-MAD-S 1.6 then annealed each briefly and kept whichever of 210 or more local disturbances lowered it, and r²SCAN+rVV10 relaxed it to zero stress. This record uses 2 of them.", "check_against_measurements": "We found no measured energy of solution or charge level to check these against. Ten ions' bonds in silica, two silicate glasses and As₂Se₃ were a mean of 3.7% from those in X-ray absorption, and mostly too long, which missed our mark of 3%. The measured ions have compensating charges nearby, which these lack, and six are in a glass of another composition.", "known_errors": "Cells scatter by a median 0.14 eV, and in 10 trials another seed's first search moved the stablest energy by a mean of 0.15 eV (each about 6% of a typical one), and at worst by 0.65 eV. In cells four times as large, 9 energies at charge +1 moved by a mean of 0.02 eV (about 1%), 16 at +2 by 0.10 eV (2%), and 10 at higher charges by 0.25 eV (5%), and at worst by 0.53 eV. About a tenth of charged sites have a potential that is centred away from the guest, and can be further off. VASP's r²SCAN, at the same structures, differed from 21 energies of solution by a mean of 0.04 eV (1.5%). A search twice as hard found a site over 0.1 eV lower for 16 of 81 charges, and ended that much higher for 3. Real films have rarer and deeper sites, and other defects, than a few small cells do, and their density may differ.", "film_alone": {"atoms_in_a_cell": {"O": 72, "Si": 24, "Ti": 12}, "density_g_per_cm3": 2.47, "r²SCAN_permittivity_at_Γ_as_a_median_of_three_cells": {"static": 5.7, "optical": 2.7}, "gap_at_Γ_eV": {"r²SCAN": 3.78, "r²SCAN+rVV10": 3.78, "PBEsol": 3.38, "HSE06": 5.08, "DD-PBE0": 7.1}}, "definitions": "An energy of solution is that of moving one atom from its own crystal (diamond-type Ge, relaxed in each semilocal method on a dense mesh), or from the vacuum, to the lowest site found in a cell. Any electrons go to or from the middle of that method's gap. A real contact sets another Fermi level, and each eV higher adds the charge × 1 eV, so a negative energy needn't mean that the metal dissolves. A charge is the whole cell's, and needn't be the guest's oxidation state. Its images are corrected by Kumagai and Oba's scheme. Charges from 0 to +3 were tried. A learned potential relaxed over 100 starts in a cell, in its voids and its bonds, and at each charge r²SCAN relaxed the lowest few and some others. In cell 1 r²SCAN also started from low sites found there for W, Mo and Fe. In cell 2 r²SCAN also started from low sites found there for Pd, Cu and Pt. The guest replaces no atom, so a slow reaction with the film could end lower. A charge has values only if r²SCAN leaves no loose electron, hole or spin in the film in at least half of the cells, though the film's own bonds may take up or give a pair of electrons. A level under 0 or over the gap lies in a band. Two of the film's atoms count as bonded up to 0.33 Å over their covalent radii's sum, unless both are Si, Ge, B or P and they share two or more N, O or C neighbours. A bond is listed as broken or made only if their distance also changes by over 0.5 Å, and a metal's contacts with metals, Si or Ge aren't listed.", "stablest_charge_at_mid-gap": {"r²SCAN": "+2", "r²SCAN+rVV10": "+2", "PBEsol": "+2", "HSE06": "+2", "DD-PBE0": "+2"}, "its_mean_energy_of_solution_eV": {"from_its_crystal": {"r²SCAN": -0.38, "r²SCAN+rVV10": -0.49, "PBEsol": -0.32}, "from_the_free_atom": {"r²SCAN": -4.26, "r²SCAN+rVV10": -4.55, "PBEsol": -4.47, "HSE06": -4.26, "DD-PBE0": -4.5}}, "references'_moments_μB": {"the_free_atom": 2.0}, "mean_charge_levels_over_the_valence_edge_eV": {"r²SCAN": {"+3/+2": -0.16}, "r²SCAN+rVV10": {"+3/+2": -0.17}, "PBEsol": {"+3/+2": -0.64}, "HSE06": {"+3/+2": 0.73}, "DD-PBE0": {"+3/+2": 2.1}}, "methods_agree_on": {"the_stablest_charge": true, "the_sign_from_its_crystal": true, "the_sign_from_the_free_atom": true}, "by_charge": {"+2": {"mean_from_its_crystal_eV": {"r²SCAN": -0.38, "r²SCAN+rVV10": -0.49, "PBEsol": -0.32}, "mean_from_the_free_atom_eV": {"r²SCAN": -4.26, "r²SCAN+rVV10": -4.55, "PBEsol": -4.47, "HSE06": -4.26, "DD-PBE0": -4.5}, "r²SCAN_lowest_sites": {"cell 1": {"from_its_crystal_eV": -0.25, "charge_correction_in_that_eV": 0.95, "film's_bonds_changed": "none", "neighbours_Å": "O 1.88, O 1.92, O 2.05", "guest's_Bader_charge_e": 1.38, "cell's_moment_μB": 0, "highest_filled_level": {"over_the_film's_valence_edge_eV": -0.79, "share_on_the_guest": 0.45}, "atoms_within_3.6_Å_of_the_guest_xyz": "O 1.43 1.11 0.51; O 1.11 -0.37 -1.52; O -0.80 1.68 -0.86; O -1.23 -1.77 -1.96; O -0.02 -2.94 0.01; Ti -2.21 2.08 0.34; Ti 2.89 0.29 -0.96; O -3.07 0.53 0.39; O -0.88 2.49 1.72; Ti 0.25 -1.38 -2.89; Si -1.47 -2.79 -0.70; Ti 1.32 2.26 1.92; O -2.57 -2.13 0.27; Ti 0.14 2.99 -1.88"}, "cell 2": {"from_its_crystal_eV": -0.51, "charge_correction_in_that_eV": 0.77, "film's_bonds_changed": {"broken": {"Si–O": 1, "Ti–O": 1}, "made": {"Ti–O": 2, "Si–O": 1}}, "neighbours_Å": "O 1.75, O 2.07", "guest's_Bader_charge_e": 1.42, "cell's_moment_μB": 0, "atoms_within_3.6_Å_of_the_guest_xyz": "O 1.48 -0.06 -0.93; O -0.94 1.37 -1.24; O -1.02 2.13 1.64; Si 3.10 0.03 -0.77; Si -0.09 2.50 -2.16; Ti -2.86 1.03 -1.32; O 1.31 2.84 -1.44; O -3.48 -0.51 -0.30; O 3.43 -0.34 0.77; O 0.79 -1.98 2.83"}}}, "+3": {"mean_from_its_crystal_eV": {"r²SCAN": 1.68, "r²SCAN+rVV10": 1.57, "PBEsol": 2.0}, "mean_from_the_free_atom_eV": {"r²SCAN": -2.2, "r²SCAN+rVV10": -2.49, "PBEsol": -2.14, "HSE06": -2.45, "DD-PBE0": -3.05}, "r²SCAN_lowest_sites": {"cell 1": {"from_its_crystal_eV": 1.5, "charge_correction_in_that_eV": 1.94, "film's_bonds_changed": {"broken": {"Si–O": 1, "Ti–O": 2}, "made": {"Ti–O": 2}}, "neighbours_Å": "O 1.72, O 1.72, O 1.78, O 1.80", "guest's_Bader_charge_e": 2.51, "cell's_moment_μB": 1.0, "guest's_Hirshfeld_moment_μB": 0.01, "atoms_within_3.6_Å_of_the_guest_xyz": "O 0.69 -1.55 0.26; O 0.47 0.56 -1.56; O 0.37 1.03 1.41; O -1.74 0.46 -0.05; Ti -1.57 2.20 0.96; Si 1.89 1.33 -1.75; Si 0.07 -2.94 -0.35; Si 1.58 0.84 2.56; O -1.03 -1.42 2.71; O 1.92 2.52 -0.65; O -1.44 -2.98 0.30; O -2.21 -1.42 -2.14; Ti -3.08 -0.04 -1.44; O 3.10 0.32 -1.48; O -0.49 3.43 0.15; O -0.04 -2.87 -1.95; O 1.39 -0.59 3.26"}, "cell 2": {"from_its_crystal_eV": 1.85, "charge_correction_in_that_eV": 1.88, "film's_bonds_changed": {"broken": {"Si–O": 1, "Ti–O": 1}, "made": {"Ti–O": 3, "Si–O": 1}}, "neighbours_Å": "O 1.72, O 1.86, O 1.92", "guest's_Bader_charge_e": 1.91, "cell's_moment_μB": 1.0, "guest's_Hirshfeld_moment_μB": 0.54, "lowest_empty_level": {"over_the_film's_valence_edge_eV": 0.27, "share_on_the_guest": 0.5}, "atoms_within_3.6_Å_of_the_guest_xyz": "O 1.53 -0.38 -0.70; O -0.82 0.90 -1.41; O -0.64 1.28 1.29; Si -2.35 1.23 1.56; Si 0.03 2.05 -2.36; O 1.40 2.34 -1.59; Ti -2.81 0.49 -1.45; Si 3.18 -0.39 -0.65; O -2.96 1.47 0.09; O -2.74 -0.23 2.15; O 1.88 2.51 1.74"}}}}, "charges_with_no_value": {"0": "In r²SCAN an electron lies in the film, away from the guest, in most or all of the cells.", "+1": "In r²SCAN an electron lies in the film, away from the guest, in most or all of the cells."}, "doubts": ["The cells are too small for a higher charge, which may be stabler.", "Some of these results are doubtful; see the notes after them."], "notes_on_the_results": {"doubts": ["At charge +3 in cell 1, in r²SCAN, r²SCAN+rVV10 and PBEsol, an electron lies in the film, away from the guest.", "At charge +3 in cell 1, in HSE06 and DD-PBE0, much of the spin lies in the film, away from the guest.", "At charge +3, the cells' sites rank quite differently in DD-PBE0 than in r²SCAN, so the mean there is probably too high, and its levels unsure."]}, "run_times": ["the guest's starting places, by geometry alone, 2 runs: 8 to 12 s each on 4 vCPUs (AMD EPYC 9755).", "relaxations with a learned potential, and not DFT, 16 runs (109 atoms): 6 to 30 s each on one shared H100.", "relaxations at each charge, in r²SCAN at the searches' cutoff, in our DFT code, 2 runs (109 atoms): 49 to 50 s each on one H100.", "relaxations at each charge, in r²SCAN at the searches' cutoff, in our DFT code, 5 runs (109 atoms): 286 to 896 s each on 4 vCPUs (AMD EPYC 9755).", "single points in r²SCAN, then r²SCAN+rVV10, then PBEsol, with the search for lower states, in our DFT code, 6 runs (108 to 109 atoms): 96 to 424 s each on 8 vCPUs (AMD EPYC, AMD EPYC 9755).", "single points in HSE06, then DD-PBE0, with the search for lower states, in our DFT code, 2 runs (108 atoms): 19 to 23 s each on one H200.", "relaxations of the film with the guest taken out, in r²SCAN at the searches' cutoff, in our DFT code, 2 runs (108 atoms): 251 to 282 s each on 4 vCPUs (AMD EPYC 9755).", "single points in r²SCAN, with the search for lower states, in our DFT code, 2 runs (108 atoms): 88 to 213 s each on 8 vCPUs (AMD EPYC 9755).", "single points in HSE06, then DD-PBE0, with the search for lower states, in our DFT code, 4 runs (109 atoms): 16 to 137 s each on one H100.", "the free atom in r²SCAN, in our DFT code (1 atoms): 193 s on 8 vCPUs (AMD EPYC).", "the free atom in r²SCAN+rVV10, in our DFT code (1 atoms): 156 s on 8 vCPUs (AMD EPYC).", "the free atom in PBEsol, in our DFT code (1 atoms): 48 s on 8 vCPUs (AMD EPYC).", "the free atom in HSE06, in our DFT code (1 atoms): 116 s on 8 vCPUs (AMD EPYC).", "the free atom in DD-PBE0, in our DFT code (1 atoms): 92 s on 8 vCPUs (AMD EPYC 9755).", "the guest's own crystal, relaxed in r²SCAN, in our DFT code (2 atoms): 9 s on 8 vCPUs (AMD EPYC).", "the guest's own crystal, relaxed in r²SCAN+rVV10, in our DFT code (2 atoms): 16 s on 8 vCPUs (AMD EPYC).", "the guest's own crystal, relaxed in PBEsol, in our DFT code (2 atoms): 8 s on 8 vCPUs (AMD EPYC)."]}